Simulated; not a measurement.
{"material": "amorphous Si₆₆Ca₃₄ oxynitride with 55% N", "family": "silicate glasses and oxynitrides", "design": {"base": "Si", "second": "Ca", "second_percent": 34, "third": null, "third_percent": 0, "fourth": null, "fourth_percent": 0, "nitrogen": 55}, "nominal_atomic_percent": {"Ca": 14.77, "N": 31.11, "O": 25.45, "Si": 28.67}, "method": "One cell of this glass, which learned potentials quenched from the melt and DFT then relaxed. One cell's values scatter about the glass's. Springs kept the hot anions from pairing. So fast a quench leaves more disorder than a real glass has, and the composition may really crystallise or unmix. VASP then calculated the cells in r²SCAN+rVV10 at one k-point, without spin. A cell counts as relaxed if no force is over 0.15 eV/Å. A learned potential proposes how the ions follow a strain or a field, and directions in which it slides are pinned. That can leave one cell's modulus a fifth too high. The moduli are Voigt's averages, an upper bound. Neighbours are counted within 1.32 times the cation's usual distance to its three nearest anions, and their means are over the cations. The mean bond length averages each kind of bond's median. The formation energy is from the elements' crystals and molecules, whose runs had their own cutoff and k-meshes, with no correction. The electrons' responses are plain r²SCAN's. The spectrum is of independent electrons on a finer mesh, with the empty bands raised by HSE06's shift. Tauc's line is fitted where α is 30,000 to 200,000 per cm, and no gap is given where it ends well below the cells' lowest transitions. The index is at 633 nm, from ε∞ in a finite field, with that spectrum's dispersion.", "check_against_measurements": {"summary": "Against measurements on dense films and bulk glasses of oxides and oxynitrides, this method's mean error, and its root-mean-square error in a change, were: density 1% low and 5% (45 cases); Young's modulus 18% low and 21% (29 cases); index 1% high and 3% (34 cases); dielectric constant κ 3% low and 37% (76 cases); Tauc gap 13% low and 23% (31 cases, and 1 with no value). Over amorphous materials of all sorts, they were 1% high and 2% for 50 bond lengths, and 1% high and 13% for 53 coordination numbers. No formation energy or thermal conductivity was compared.", "properties": {"density": {"bar": "met", "least_change_taken_as_resolved": "12%"}, "Young's modulus": {"bar": "missed, with an error in a change of 21% (23% among films), against a bar of 11% and 64% for predicting no change", "least_change_taken_as_resolved": "26%"}, "refractive index": {"bar": "missed, with an error in a change of 4.1% among films, against a bar of 3.5% and 19% for predicting no change", "least_change_taken_as_resolved": "7%"}, "dielectric constant κ": {"bar": "missed, with an error in a change of 37% (45% among films), against a bar of 15% and 90% for predicting no change", "least_change_taken_as_resolved": "45%"}, "Tauc gap": {"bar": "missed, with an error in a change of 23%, against a bar of 9% and 39% for predicting no change", "least_change_taken_as_resolved": "26%"}, "mean bond length": {"bar": "missed, with an error in a change of 2.7% among films, against a bar of 2% and 22% for predicting no change", "least_change_taken_as_resolved": "4%"}, "mean coordination number": {"bar": "missed, with an error in a change of 13% (15% among films), against a bar of 10% and 69% for predicting no change", "least_change_taken_as_resolved": "17%"}}}, "atoms_in_the_cell": {"Ca": 15, "N": 32, "O": 25, "Si": 29}, "density_g_per_cm3": 2.755, "youngs_modulus_gpa": 95.614, "mean_coordination": 4.614, "mean_bond_length_angstrom": 2.025, "formation_energy_ev_per_atom": -2.03, "static_dielectric_constant": 9.035, "refractive_index": 1.82, "tauc_gap_ev": 4.593, "bulk_modulus_gpa": 74.421, "shear_modulus_gpa": 37.178, "electronic_dielectric_constant": 3.227, "hse06_gap_between_levels_at_gamma_ev": 4.028, "failures": [], "structure_from_the_learned_potential": {"cubic_cell_side_angstrom": 11.115, "positions_angstrom": {"Ca": [[5.558, 6.884, 5.895], [2.646, 5.266, 1.865], [5.983, 2.028, 6.733], [8.737, 5.149, 7.441], [0.289, 7.19, 10.127], [0.411, 2.444, 0.196], [10.619, 10.673, 7.604], [6.287, 4.084, 9.78], [5.383, 9.223, 3.207], [2.257, 10.371, 5.243], [8.157, 10.33, 5.455], [4.627, 10.977, 10.919], [0.995, 4.418, 8.464], [7.899, 1.295, 2.068], [3.016, 8.419, 7.942]], "N": [[4.907, 6.831, 9.939], [3.867, 4.245, 8.689], [6.268, 4.703, 3.531], [2.405, 0.937, 3.754], [1.132, 8.674, 0.862], [1.662, 8.458, 3.349], [10.327, 9.514, 2.223], [9.248, 1.302, 6.58], [3.817, 6.365, 7.377], [1.953, 5.99, 4.378], [3.355, 3.721, 3.83], [7.56, 7.74, 10.156], [9.662, 8.572, 6.568], [7.69, 10.663, 10.982], [3.729, 1.761, 1.761], [7.774, 6.35, 5.443], [3.445, 10.134, 1.869], [0.42, 4.09, 4.13], [9.449, 2.058, 3.765], [4.602, 4.473, 1.086], [1.489, 8.202, 6.156], [5.242, 2.036, 4.291], [4.742, 2.237, 10.369], [9.615, 6.068, 0.082], [10.496, 6.545, 5.274], [8.023, 8.164, 1.431], [7.966, 3.624, 5.666], [3.549, 7.344, 1.426], [4.063, 10.274, 6.819], [11.057, 6.44, 2.447], [5.104, 4.316, 6.021], [5.598, 8.988, 0.536]], "O": [[6.206, 9.147, 5.421], [6.44, 2.918, 1.323], [6.719, 11.001, 7.12], [9.021, 4.8, 3.501], [5.904, 8.467, 7.94], [10.35, 3.783, 1.724], [10.107, 3.364, 8.31], [2.315, 4.136, 6.386], [1.611, 0.076, 7.304], [0.898, 4.936, 0.289], [1.142, 0.359, 1.24], [3.161, 10.432, 9.342], [9.397, 0.853, 9.092], [9.562, 1.377, 0.538], [11.055, 6.555, 7.934], [2.27, 6.475, 9.56], [3.889, 8.014, 4.653], [8.817, 8.404, 4.037], [7.668, 10.365, 3.012], [1.946, 2.646, 9.704], [3.752, 1.646, 7.983], [7.078, 5.571, 0.9], [6.829, 5.891, 8.36], [10.5, 10.292, 10.612], [7.556, 2.775, 8.436]], "Si": [[4.725, 2.791, 0.832], [4.677, 7.654, 0.285], [2.334, 7.609, 4.756], [8.685, 9.159, 2.614], [2.616, 8.686, 1.85], [0.296, 8.137, 2.356], [11.099, 7.521, 6.593], [8.154, 6.772, 0.403], [2.609, 0.439, 2.152], [3.134, 0.093, 7.91], [6.379, 7.286, 9.011], [6.134, 4.554, 1.807], [5.073, 3.742, 4.453], [3.83, 4.718, 6.982], [9.02, 2.156, 8.109], [10.668, 5.318, 1.115], [9.145, 0.24, 10.603], [10.1, 3.534, 3.333], [2.058, 4.311, 4.749], [0.197, 10.133, 0.915], [3.699, 2.01, 3.555], [7.737, 4.91, 4.548], [8.941, 2.338, 5.328], [7.237, 9.083, 0.128], [3.687, 5.962, 9.034], [5.683, 9.81, 6.832], [0.252, 5.832, 4.054], [9.033, 7.454, 5.338], [3.508, 2.648, 9.302]]}}, "structure_relaxed_by_dft": {"cubic_cell_side_angstrom": 11.092, "positions_angstrom": {"Ca": [[5.551, 6.874, 5.897], [2.636, 5.254, 1.856], [5.98, 2.029, 6.729], [8.707, 5.13, 7.43], [0.276, 7.208, 10.086], [0.412, 2.437, 0.181], [10.596, 10.619, 7.63], [6.283, 4.08, 9.764], [5.369, 9.202, 3.218], [2.251, 10.367, 5.251], [8.145, 10.308, 5.447], [4.668, 10.971, 10.935], [0.995, 4.421, 8.472], [7.873, 1.283, 2.061], [2.997, 8.417, 7.956]], "N": [[4.908, 6.81, 9.923], [3.836, 4.242, 8.679], [6.252, 4.701, 3.524], [2.396, 0.937, 3.739], [1.127, 8.659, 0.858], [1.651, 8.441, 3.348], [10.293, 9.504, 2.212], [9.235, 1.288, 6.569], [3.802, 6.364, 7.369], [1.951, 5.975, 4.365], [3.355, 3.712, 3.816], [7.548, 7.737, 10.124], [9.653, 8.552, 6.544], [7.641, 10.658, 10.977], [3.725, 1.757, 1.749], [7.761, 6.323, 5.44], [3.441, 10.111, 1.863], [0.421, 4.069, 4.101], [9.439, 2.034, 3.748], [4.596, 4.475, 1.074], [1.504, 8.187, 6.154], [5.235, 2.028, 4.29], [4.739, 2.237, 10.336], [9.597, 6.054, 0.047], [10.481, 6.527, 5.259], [7.999, 8.147, 1.429], [7.95, 3.598, 5.645], [3.537, 7.321, 1.44], [4.057, 10.259, 6.802], [11.033, 6.422, 2.426], [5.095, 4.314, 6.016], [5.578, 8.96, 0.541]], "O": [[6.206, 9.117, 5.421], [6.43, 2.913, 1.312], [6.712, 10.985, 7.111], [9.0, 4.78, 3.485], [5.875, 8.452, 7.929], [10.325, 3.772, 1.698], [10.092, 3.356, 8.281], [2.305, 4.128, 6.372], [1.617, 0.046, 7.327], [0.9, 4.919, 0.264], [1.135, 0.359, 1.215], [3.215, 10.44, 9.348], [9.358, 0.852, 9.076], [9.548, 1.363, 0.547], [11.037, 6.544, 7.922], [2.269, 6.501, 9.559], [3.888, 7.992, 4.64], [8.808, 8.381, 4.03], [7.638, 10.346, 3.02], [1.937, 2.62, 9.681], [3.748, 1.662, 7.942], [7.07, 5.56, 0.889], [6.81, 5.875, 8.333], [10.453, 10.252, 10.573], [7.54, 2.786, 8.412]], "Si": [[4.712, 2.794, 0.82], [4.663, 7.627, 0.296], [2.328, 7.593, 4.746], [8.659, 9.14, 2.612], [2.609, 8.668, 1.852], [0.289, 8.123, 2.35], [11.09, 7.504, 6.575], [8.142, 6.766, 0.392], [2.596, 0.438, 2.136], [3.152, 0.102, 7.904], [6.363, 7.27, 8.996], [6.126, 4.551, 1.802], [5.064, 3.737, 4.449], [3.814, 4.716, 6.97], [9.0, 2.15, 8.086], [10.644, 5.309, 1.09], [9.106, 0.237, 10.582], [10.076, 3.514, 3.307], [2.052, 4.298, 4.73], [0.183, 10.111, 0.903], [3.696, 2.001, 3.545], [7.72, 4.891, 4.538], [8.932, 2.317, 5.31], [7.21, 9.064, 0.13], [3.677, 5.959, 9.027], [5.673, 9.79, 6.828], [0.249, 5.814, 4.033], [9.014, 7.431, 5.33], [3.499, 2.643, 9.277]]}}, "run_times": ["melt and quench on the learned potential PET-MAD-S 1.6 (with VASP's single points, to correct its pressure), 6 runs (97 to 103 atoms): 5,312 to 5,981 s each on 4 vCPUs (AMD EPYC).", "r²SCAN+rVV10 relaxation in VASP, 6 runs (97 to 103 atoms): 256 to 690 s each on 16 vCPUs (AMD EPYC, Intel Xeon).", "r²SCAN response to a field in VASP, 4 runs (97 to 103 atoms): 845 to 1,074 s each on 16 vCPUs (AMD EPYC, Intel Xeon).", "r²SCAN+rVV10 force constants in VASP, 4 runs (97 to 103 atoms): 319 to 634 s each on 16 vCPUs (AMD EPYC, Intel Xeon).", "r²SCAN+rVV10 elastic constants in VASP, 6 runs (97 to 103 atoms): 473 to 803 s each on 16 vCPUs (AMD EPYC, Intel Xeon).", "HSE06 levels in VASP, 4 runs (97 to 103 atoms): 116 to 198 s each on 16 vCPUs (AMD EPYC).", "r²SCAN optical spectrum in VASP, 4 runs (97 to 103 atoms): 417 to 674 s each on 16 vCPUs (AMD EPYC, Intel Xeon)."]}